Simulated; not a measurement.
{"formula": "Ba5Pd3", "space_group": "C2/m", "property": "Bader charges", "method": {"name": "r²SCAN, with Bader's analysis of the density", "program": "our DFT code", "known_error": "In our tests on over 100 crystals, our DFT code's and VASP's mean charges of an element differed by 0.01 e in the median, and by about 0.3 e at most, in perchlorates, where our DFT code's match a calculation with all the electrons."}, "notes": ["Sites are numbered by element in the order of the structure's list, and are given only where an element's atoms differ by 0.05 e or more.", "A Bader charge is not an oxidation state: in a salt it's usually smaller, and in an alloy it also counts how the atoms share the space.", "Our own script averages the atoms' charges, and gives any maximum of the density on a bond between two like atoms of a non-metal or metalloid to those atoms.", "Electrons between the atoms, as in an electride, count as an atom's unless the density has a maximum there."], "structure": {"cell": {"a": 7.629, "b": 18.372, "c": 8.61, "beta": 102.37}, "sites": [["Ba", "4i", 0.2428, 0, 0.464], ["Ba", "8j", 0.1941, 0.3042, 0.7031], ["Ba", "8j", 0.2366, 0.109, 0.8785], ["Pd", "4g", 0, 0.2493, 0], ["Pd", "4h", 0, 0.1516, 0.5], ["Pd", "4i", 0.4593, 0, 0.1912]], "relaxed_in": "r²SCAN", "starting_structure": "a calculated one from the Alexandria database"}, "values": {"mean_charges_e": {"Ba": 0.99, "Pd": -1.65}, "charges_of_unlike_sites_e": {"Ba1": 0.94, "Ba2": 1.0, "Ba3": 1.0, "Pd1": -1.49, "Pd2": -1.8, "Pd3": -1.67}, "mean_basin_volumes_Å3": {"Ba": 33.9, "Pd": 41.7}}, "ground_state": {"method": "r²SCAN", "program": "our DFT code", "energy_above_hull_meV_per_atom": 48, "magnetic_order": "none"}, "run_times": {"this_property": ["Our DFT code, r²SCAN single point with Bader charges (16 atoms, 160 k-points): 38 s on 16 vCPUs (AMD EPYC)."]}}